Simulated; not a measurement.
{"formula": "YCo3B2", "space_group": "P6/mmm", "property": "sound speeds, the Debye temperature, and rough estimates of the thermal conductivity", "method": {"name": "Christoffel's equation for sound, starting from the crystal as relaxed in LAK", "program": "VASP 6.6.1", "run_in": "LAK", "by_quantity": ["Debye temperature, longitudinal speed of sound, transverse speed of sound: LAK, from the elastic constants"], "in_general": "The elastic constants, from strained cells in the ground state's own method, give the speeds and the Debye temperature. Cahill's model gives the conductivity of a glass, and Slack's formula a rough one for the crystal, with no scattering calculated and the anharmonicity guessed from Poisson's ratio. In our test on 51 measured crystals, with r²SCAN's elastic constants, Slack's was typically off by a factor of 2.6, either way. The ground state's own program gives the stresses. Our own scripts fit the elastic constants to them, and apply the published formulas."}, "values": {"longitudinal_sound_speed_of_a_polycrystal_in_km/s": 6.9, "shear_sound_speed_of_a_polycrystal_in_km/s": 4.26, "Debye_mean_of_the_sound_speeds_in_km/s": 4.7, "highest_sound_speed_in_any_direction_in_km/s": 7.02, "lowest_sound_speed_in_any_direction_in_km/s": 3.98, "acoustic_impedance_of_a_polycrystal_in_MRayl": 48.5, "Debye_temperature_from_the_elastic_constants_in_K": 623, "least_lattice_thermal_conductivity_at_300_K_by_Cahill's_model_in_W/(m_K)": 1.36, "lattice_thermal_conductivity_at_300_K_by_Slack's_formula_in_W/(m_K)": null}, "structure": {"cell": {"a": 5.115, "c": 2.992}, "sites": [["Y", "1a", 0, 0, 0], ["Co", "3g", 0.5, 0, 0.5], ["B", "2c", "1/3", "2/3", 0]], "relaxed_in": "LAK", "starting_structure": "a measured one from the Crystallography Open Database"}, "notes_on_the_results": {"notes": ["Sound, from the elastic constants by VASP's LAK: in a polycrystal 6.90 km/s lengthwise and 4.26 in shear, from a bulk modulus of 164 GPa, a shear modulus of 128 GPa and a density of 7.04 g/cm³. Its acoustic impedance is 48.5 MRayl.", "The three waves' speeds in km/s are 7.01, 4.38 and 4.36 along a; 6.35, 4.36 and 4.36 along c. Over all directions they range from 3.98 to 7.02.", "Debye temperature: 623 K, from a mean speed of 4.70 km/s, which is over the single crystal's directions and weights the slowest waves most.", "Cahill's model gives 1.36 W/(m K) at 300 K for the conductivity that its lattice would have as a glass, which is roughly the least that it could have.", "In LAK it is a metal, whose electrons carry and scatter heat, so Slack's estimate is left out."]}, "run_times": {"this_calculation": ["The learned potential PET-OMat, finite-difference Hessian to precondition DFT's relaxation, 7 runs (12 atoms): 12 to 13 s each on 4 vCPUs (AMD EPYC), summing to 90 s.", "VASP, LAK relaxation in a fixed cell for the elastic constants, 7 runs (12 atoms, 1,463 k-points, spin-polarised): from 44 min to 2.7 h (both of those: 3 steps) on 32 vCPUs, summing to 11 h.", "Together these used 365 vCPU-hours."]}}